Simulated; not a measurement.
{"formula": "CaEuNBr", "space_group": "R3m", "property": "band gap", "method": {"name": "HSE06, without phonons or spin–orbit coupling", "program": "our DFT code", "known_error": "In our tests on three rock-salt chalcogenides of divalent europium, HSE06's gap was 1 to 1.5 eV narrower than the measured one, and we have no test on its other compounds."}, "notes": ["The least direct gap is taken within one spin.", "With divalent europium this gap depends on the code: VASP's is usually about 0.3 eV narrower than our DFT code's.", "HSE06's band edges were sought on its k-mesh, at points where the ground state's bands lie at or near their edges, and where its own levels pointed to a narrower gap. So a place that symmetry doesn't fix is usually taken from those bands, and is only rough.", "HSE06 with spin–orbit coupling isn't set up here for magnets.", "Coordinates of k are in the reciprocal axes of the conventional cell.", "The remaining notes are on the crystal's structure and ground state.", "r²SCAN can make the volume of a compound of divalent Eu 5% too small.", "r²SCAN puts europium's filled 4f states too high, so the real gap may be much wider than r²SCAN's.", "r²SCAN can choose the wrong magnetic order, or give one to a crystal that really has none."], "caution": "The crystal's structure or ground state is in some doubt; see the notes after the results.", "values": {"band_gap_eV": 1.46, "gap_type": "indirect", "valence_top_at": "near k = (0.22, 0.24, 1.2)", "conduction_bottom_at": "zone-boundary point k = (0, 0.5, 1)", "least_direct_gap_eV": 1.52, "least_direct_gap_at": "zone-boundary point k = (0, 0.5, 1)", "band_gap_with_spin_orbit_eV": null}, "structure": {"cell": {"a": 3.744, "c": 21.244}, "sites": [["Ca", "3a", 0, 0, 0], ["Eu", "3a", 0, 0, 0.4534], ["N", "3a", 0, 0, 0.7257], ["Br", "3a", 0, 0, 0.2322]], "relaxed_in": "r²SCAN", "starting_structure": "a calculated one from the Open Quantum Materials Database"}, "ground_state": {"method": "r²SCAN", "program": "our DFT code", "energy_above_hull_meV_per_atom": 9, "band_gap_eV": 0.17, "magnetic_order": "ferromagnetic"}, "notes_on_the_results": {"notes": ["Both edges belong to the majority spin.", "The remaining notes are on the crystal's structure and ground state.", "Another structure of this formula, one from OQMD in space group P-3m1, lies 6 meV per atom below the crystal."]}, "run_times": {"this_property": ["Our DFT code, HSE06 single point with band energies (4 atoms, 100 k-points, bands at 4 k-points, spin-polarised): 28 s on 16 vCPUs (Intel Xeon)."]}}